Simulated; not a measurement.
{"subject": "A step of wet etching: the Ge–Ge bond of Ge(GeH₃)(OH)₂–GeH₃, attacked in water by OH⁻ with N(CH₃)₄⁺, with 3 further water molecules", "context": "The cluster is a free molecule that stands for one site of germanium, with no lattice to hold it. The etchant is met in concentrated TMAH. Clusters and etchants are crossed systematically, so this needn't be a workable etch, and one step's rate isn't a film's etch rate.", "cluster_smiles": "[OH][Ge:1]([OH])([GeH3])[GeH3:2]", "etchant_smiles": "[OH-:3].C[N+](C)(C)C", "numbered_atoms": "1 is the centre, 2 leaves it, and 3 or an atom like it attacks. Protons on N, O, S and halogens are free to move, so the names are of the starting forms.", "total_charge": 0, "method": {"search": "A learned potential (OrbMol-v2), with a correction for the solvent that we fitted to DFT, searched at random for the complexes, intermediates and saddles, with protons passing directly or by way of the other molecules. It kept only paths on which the named etchant breaks the named bond, though a water may bind the centre too, and which leave the cluster's other bonds whole. So an attack by another of the molecules, on another bond or on a capping group may be faster. Most of that search ran on a quicker network that we taught to copy the potential, which then refined the lowest. All structures are closed shells, so no path by way of radicals, or of the solid's own electrons and holes, was searched.", "structures_and_vibrations": "B3LYP-D4 in PySCF, in a C-PCM continuum of water with SMD's radii (but at least 2 Å for metals), then converged the lowest candidates, followed each saddle downhill to both its ends by relaxations in short steps, and gave the vibrations, by differences of its forces. Its basis is def2-SVP on H to F, and def2-TZVP on heavier atoms without the main groups' f functions, with diffuse functions on N, chalcogens and halogens. Every structure, vibration and energy here is from DFT or beyond. ", "energies": "Final energies are single points by PySCF, in the def2-TZVPD basis with density fitting, in SMD's continuum of water at 25 °C, with SMD18's radii for Br and I and at least 2 Å for each metal. Elements past Kr have def2's scalar-relativistic core potentials, and there is no other relativity, no spin–orbit coupling and no counterpoise correction. The second continuum is C-PCM, with 1.2 times the van der Waals radii (1.32 Å for H, and at least 2.4 Å for metals) and no surface tensions. The values in a vacuum are on the same structures. There most ions with two or more negative charges don't bind their last electrons, which only the basis holds in. CCSD(T) is a composite estimate of its basis limit in a vacuum, with ωB97M-V's solvation energy added: Hartree–Fock in quadruple zeta, MP2's correlation extrapolated from triple and quadruple zeta (both by PySCF), and Psi4's DLPNO-CCSD(T) less its local MP2 in triple zeta, with its normal cut-offs, but for a tight one on pairs and looser ones on triples. The bases are jun-cc-pV(n+d)Z for H, B to F and Al to Cl, cc-pwCVnZ for the d block, and aug-cc-pwCVnZ less its highest diffuse shell for the heavier p block, with core potentials from Cu on. The d block's outer cores and the heavier p block's d shells are correlated, and other cores are frozen. On 14 small reactions of ours, the local approximation was 0.014 eV (0.6% of their mean size) from canonical CCSD(T) on average, and at most 0.04 eV (3%), and bound every complex a little too weakly.", "charges_and_bond_orders": "Charges, Wiberg's bond orders (both in intrinsic atomic orbitals) and frontier levels are ωB97M-V's in SMD. Atoms are numbered by their lines in that point's own structure, and angles are in degrees.", "free_energies": "A free energy adds to each method's energy the zero-point and thermal terms of a rigid rotor and harmonic oscillator, with Grimme's free-rotor entropy for soft modes, at 1 mol/L. Each state is the lowest arrangement that was found for it, with no symmetry number or entropy of conformers, so values are for one bond. Changes of conformer and of hydrogen bonds, the moves of protons away from an intermediate's centre or within the reactants' and products' complexes, and a metal's uptake of water are all taken to be fast.", "barriers_and_rates": "The barrier is the largest rise in free energy along the path, from the separate reactants, their complex, or any intermediate that is reached before that rise's top. B3LYP-D4, with estimated thermal terms, judges which minima off the path are so reached. But where such a minimum seemed deep enough to raise the barrier, and its way in lay within about 30 kJ/mol of that top, ωB97M-V at 25 °C settles it for all methods. Every method's barrier is along the path that is lowest by ωB97M-V, which needn't be its own lowest. Rates are Eyring's, with no tunnelling or recrossing. The continuum is that of pure water at 25 °C at every temperature, which is a rough stand-in for a hot or concentrated bath, and its own entropy is counted in the energy. Bringing molecules together costs a gas's entropy here, so a barrier from the separate reactants probably grows too fast with temperature, by roughly 15 kJ/mol in 100 K, and these rates give no reliable activation energy."}, "known_errors": "These calculations missed their check against measurements, in every method. On 31 measured rates of molecules in water, ωB97M-V's barriers are 13 kJ/mol (17%) off on average, which is over a hundredfold in rate. It orders 49 of 53 clearly different pairs of molecules' rates rightly, but its differences are about as far off as the measured ones are large. Against 19 etch rates of Si, Ge and their compounds, each taken as one site's barrier, it's 27 kJ/mol (30%) off, and orders only 16 of 21 clear pairs rightly, so it doesn't predict selectivities. Its 22 activation energies are 30 kJ/mol (51%) too low on average. No molecule tested an oxidation, fluoride's attack on Si, or any bond of Si or Ge but Si–O, and nothing tested HfO₂, ZrO₂, a low-k film or any III–V compound but AlN. For bonds of Ge, ωB97M-V rightly makes SiGe slower than Si in TMAH, but with a barrier 40 kJ/mol (46%) too high. That of Ge in H₂O₂ is 57 (83%) too high, which wrongly makes it slower than Si there, though it really etches far faster. Water's own path also runs in such a bath, so a barrier above water's doesn't mean that this etchant slows the step. In our own tests, three new searches in place of the one, with an earlier and less thorough way of following them up, moved 102 barriers by 4 kJ/mol (6%) on average, 13 of them by over 10, and by at most 26. Converging and vibrating the structures again in a triple-zeta basis on every atom moved 21 smaller cases' barriers by 1.2 kJ/mol (1.4%) on average, and by at most 4. The forces leave out the grid's response. Adding it, on a finer grid, moved 34 structures' free energies by 0.3 kJ/mol on average (0.4% of a typical barrier), and by at most 3.", "separate_reactants": {"about": "The zero of every level is the cluster alone at 1 mol/L, and the etchant together with its waters at 1 mol/L, each in the continuum. That leaves out the coming together of C₄H₁₂N⁺ and OH⁻ from a dilute bath, whose free energy is +6 kJ/mol by ωB97M-V at 1 mol/L, from three waters round each.", "cluster": {"centre": "Ge2", "centre's_charge": 0.92, "centre's_neighbours": [{"atoms": "Ge2–Ge5", "group": "GeH₃, which leaves", "length_ang": 2.448, "bond_order": 0.93, "charge": 0.25}, {"atoms": "Ge2–O1", "group": "OH", "length_ang": 1.833, "bond_order": 0.74, "charge": -0.89, "hydrogen_bonds_accepted": 0, "angle_from_the_leaving_atom": 109}, {"atoms": "Ge2–O3", "group": "OH", "length_ang": 1.833, "bond_order": 0.74, "charge": -0.89, "hydrogen_bonds_accepted": 0, "angle_from_the_leaving_atom": 109}, {"atoms": "Ge2–Ge4", "group": "GeH₃", "length_ang": 2.439, "bond_order": 0.95, "charge": 0.28, "angle_from_the_leaving_atom": 123}], "highest_filled_eV": -9.224, "lowest_empty_eV": 0.907}, "etchant_with_its_waters": {"molecules": "C₄H₁₂N⁺ + OH⁻ + 3 H₂O", "highest_filled_eV": -9.823}}, "mechanism": "associative: the centre takes a new group, and the bond breaks afterwards", "lowest_path_found": [{"point": "the reactants' complex", "molecules": "Ge₃H₇O₂⁻ + C₄H₁₂N⁺ + 4 H₂O", "free_energy_at_25_C_kJ_per_mol": {"ωB97M-V": 0.5, "PBE0-D3(BJ)": -0.5, "r²SCAN-D4": -4.6, "LC-ωPBE-D3(BJ)": 0.6, "ωB97M-V in C-PCM": -3.8}, "energy_without_thermal_terms_by_ωB97M-V_kJ_per_mol": -66.9, "centre": "Ge2", "centre's_charge": 0.9, "centre's_neighbours": [{"atoms": "Ge2–Ge5", "group": "GeH₃, which leaves", "length_ang": 2.454, "bond_order": 0.92, "charge": 0.22}, {"atoms": "Ge2–O1", "group": "OH", "length_ang": 1.865, "bond_order": 0.68, "charge": -0.86, "hydrogen_bonds_accepted": 1, "angle_from_the_leaving_atom": 107}, {"atoms": "Ge2–O3", "group": "O", "length_ang": 1.763, "bond_order": 0.92, "charge": -0.97, "hydrogen_bonds_accepted": 3, "angle_from_the_leaving_atom": 111}, {"atoms": "Ge2–Ge4", "group": "GeH₃", "length_ang": 2.451, "bond_order": 0.92, "charge": 0.22, "angle_from_the_leaving_atom": 116}]}, {"point": "saddle 1", "what": "Between the two ends of its descents, Ge2–O6 forms.", "unstable_mode_per_cm": "42i", "that_mode_mostly_changes": ["Ge2–O6"], "free_energy_at_25_C_kJ_per_mol": {"ωB97M-V": 33.3, "PBE0-D3(BJ)": 33.7, "r²SCAN-D4": 31.1, "LC-ωPBE-D3(BJ)": 34.5, "ωB97M-V in C-PCM": 28.6}, "energy_without_thermal_terms_by_ωB97M-V_kJ_per_mol": -35.8, "centre": "Ge2", "centre's_charge": 0.92, "centre's_neighbours": [{"atoms": "Ge2–Ge5", "group": "GeH₃, which leaves", "length_ang": 2.445, "bond_order": 0.94, "charge": 0.25}, {"atoms": "Ge2–O1", "group": "OH", "length_ang": 1.828, "bond_order": 0.73, "charge": -0.87, "hydrogen_bonds_accepted": 1, "angle_from_the_leaving_atom": 111}, {"atoms": "Ge2–O3", "group": "OH", "length_ang": 1.841, "bond_order": 0.72, "charge": -0.89, "hydrogen_bonds_accepted": 0, "angle_from_the_leaving_atom": 104}, {"atoms": "Ge2–Ge4", "group": "GeH₃", "length_ang": 2.45, "bond_order": 0.93, "charge": 0.24, "angle_from_the_leaving_atom": 122}, {"atoms": "Ge2–O6", "group": "OH", "length_ang": 3.112, "bond_order": 0.05, "charge": -0.96, "hydrogen_bonds_accepted": 2, "angle_from_the_leaving_atom": 76}]}, {"point": "intermediate 1", "what": "an adduct", "molecules": "Ge₃H₉O₃⁻ + C₄H₁₂N⁺ + 3 H₂O", "free_energy_at_25_C_kJ_per_mol": {"ωB97M-V": 15.7, "PBE0-D3(BJ)": 21.8, "r²SCAN-D4": 17.2, "LC-ωPBE-D3(BJ)": 21.0, "ωB97M-V in C-PCM": 5.5}, "energy_without_thermal_terms_by_ωB97M-V_kJ_per_mol": -54.9, "centre": "Ge2", "centre's_charge": 0.94, "centre's_neighbours": [{"atoms": "Ge2–Ge5", "group": "GeH₃, which leaves", "length_ang": 2.451, "bond_order": 0.92, "charge": 0.22}, {"atoms": "Ge2–O1", "group": "OH", "length_ang": 2.038, "bond_order": 0.46, "charge": -0.92, "hydrogen_bonds_accepted": 1, "angle_from_the_leaving_atom": 92}, {"atoms": "Ge2–O3", "group": "OH", "length_ang": 1.865, "bond_order": 0.66, "charge": -0.85, "hydrogen_bonds_accepted": 1, "angle_from_the_leaving_atom": 114}, {"atoms": "Ge2–Ge4", "group": "GeH₃", "length_ang": 2.449, "bond_order": 0.92, "charge": 0.21, "angle_from_the_leaving_atom": 127}, {"atoms": "Ge2–O13", "group": "OH", "length_ang": 1.983, "bond_order": 0.49, "charge": -0.89, "hydrogen_bonds_accepted": 1, "angle_from_the_leaving_atom": 95}]}, {"point": "saddle 2", "what": "Between the two ends of its descents, Ge2–Ge5 breaks.", "unstable_mode_per_cm": "36i", "that_mode_mostly_changes": ["Ge2–Ge5"], "free_energy_at_25_C_kJ_per_mol": {"ωB97M-V": 47.1, "PBE0-D3(BJ)": 53.6, "r²SCAN-D4": 51.6, "LC-ωPBE-D3(BJ)": 67.3, "ωB97M-V in C-PCM": 32.3}, "energy_without_thermal_terms_by_ωB97M-V_kJ_per_mol": -23.1, "centre": "Ge2", "centre's_charge": 1.28, "centre's_neighbours": [{"atoms": "Ge2–Ge5", "group": "GeH₃, which leaves", "length_ang": 3.333, "bond_order": 0.2, "charge": -0.37}, {"atoms": "Ge2–O1", "group": "OH", "length_ang": 1.841, "bond_order": 0.68, "charge": -0.85, "hydrogen_bonds_accepted": 1, "angle_from_the_leaving_atom": 171}, {"atoms": "Ge2–O3", "group": "OH", "length_ang": 1.816, "bond_order": 0.72, "charge": -0.83, "hydrogen_bonds_accepted": 1, "angle_from_the_leaving_atom": 80}, {"atoms": "Ge2–Ge4", "group": "GeH₃", "length_ang": 2.435, "bond_order": 0.91, "charge": 0.28, "angle_from_the_leaving_atom": 80}, {"atoms": "Ge2–O12", "group": "OH", "length_ang": 1.821, "bond_order": 0.71, "charge": -0.84, "hydrogen_bonds_accepted": 1, "angle_from_the_leaving_atom": 80}]}, {"point": "intermediate 2", "what": "an intermediate with the bond broken and a new group on the centre", "molecules": "Ge₂H₆O₃ + C₄H₁₂N⁺ + GeH₃⁻ + 3 H₂O", "free_energy_at_25_C_kJ_per_mol": {"ωB97M-V": 33.4, "PBE0-D3(BJ)": 38.7, "r²SCAN-D4": 35.8, "LC-ωPBE-D3(BJ)": 51.9, "ωB97M-V in C-PCM": 16.0}, "energy_without_thermal_terms_by_ωB97M-V_kJ_per_mol": -32.0, "centre": "Ge2", "centre's_charge": 1.33, "centre's_neighbours": [{"atoms": "Ge2–Ge5", "group": "GeH₃, which leaves", "length_ang": 4.365, "bond_order": 0, "charge": -0.41}, {"atoms": "Ge2–O1", "group": "OH", "length_ang": 1.824, "bond_order": 0.7, "charge": -0.85, "hydrogen_bonds_accepted": 1, "angle_from_the_leaving_atom": 135}, {"atoms": "Ge2–O3", "group": "OH", "length_ang": 1.806, "bond_order": 0.74, "charge": -0.85, "hydrogen_bonds_accepted": 1, "angle_from_the_leaving_atom": 45}, {"atoms": "Ge2–Ge4", "group": "GeH₃", "length_ang": 2.435, "bond_order": 0.92, "charge": 0.28, "angle_from_the_leaving_atom": 72}, {"atoms": "Ge2–O6", "group": "OH", "length_ang": 1.787, "bond_order": 0.8, "charge": -0.89, "hydrogen_bonds_accepted": 0, "angle_from_the_leaving_atom": 117}]}, {"point": "saddle 3", "what": "Between the two ends of its descents, H16 moves from O3 to Ge5.", "unstable_mode_per_cm": "1396i", "that_mode_mostly_changes": ["O3–H16", "Ge5–H16"], "free_energy_at_25_C_kJ_per_mol": {"ωB97M-V": 63.0, "PBE0-D3(BJ)": 60.9, "r²SCAN-D4": 49.4, "LC-ωPBE-D3(BJ)": 71.6, "ωB97M-V in C-PCM": 44.8}, "energy_without_thermal_terms_by_ωB97M-V_kJ_per_mol": 6.4, "centre": "Ge2", "centre's_charge": 1.31, "centre's_neighbours": [{"atoms": "Ge2–Ge5", "group": "GeH₄, which leaves", "length_ang": 4.199, "bond_order": 0, "charge": -0.07}, {"atoms": "Ge2–O1", "group": "OH", "length_ang": 1.804, "bond_order": 0.76, "charge": -0.91, "hydrogen_bonds_accepted": 0, "angle_from_the_leaving_atom": 121}, {"atoms": "Ge2–O3", "group": "O", "length_ang": 1.761, "bond_order": 0.89, "charge": -0.95, "hydrogen_bonds_accepted": 2, "angle_from_the_leaving_atom": 41}, {"atoms": "Ge2–Ge4", "group": "GeH₃", "length_ang": 2.436, "bond_order": 0.91, "charge": 0.24, "angle_from_the_leaving_atom": 77}, {"atoms": "Ge2–O6", "group": "OH", "length_ang": 1.845, "bond_order": 0.67, "charge": -0.86, "hydrogen_bonds_accepted": 1, "angle_from_the_leaving_atom": 134}], "other_changing_bonds": [{"atoms": "O3–H16", "length_ang": 1.317, "bond_order": 0.32}, {"atoms": "Ge5–H16", "length_ang": 1.784, "bond_order": 0.62}]}, {"point": "the products' complex", "molecules": "Ge₂H₅O₃⁻ + C₄H₁₂N⁺ + GeH₄ + 3 H₂O", "free_energy_at_25_C_kJ_per_mol": {"ωB97M-V": -8.9, "PBE0-D3(BJ)": 3.1, "r²SCAN-D4": -8.6, "LC-ωPBE-D3(BJ)": -6.1, "ωB97M-V in C-PCM": -19.0}, "energy_without_thermal_terms_by_ωB97M-V_kJ_per_mol": -61.8, "centre": "Ge2", "centre's_charge": 1.31, "centre's_neighbours": [{"atoms": "Ge2–Ge5", "group": "GeH₄, which leaves", "length_ang": 4.695, "bond_order": 0, "charge": 0.38}, {"atoms": "Ge2–O1", "group": "OH", "length_ang": 1.842, "bond_order": 0.67, "charge": -0.92, "hydrogen_bonds_accepted": 0}, {"atoms": "Ge2–O3", "group": "O", "length_ang": 1.741, "bond_order": 0.97, "charge": -1.02, "hydrogen_bonds_accepted": 2}, {"atoms": "Ge2–Ge4", "group": "GeH₃", "length_ang": 2.44, "bond_order": 0.9, "charge": 0.21}, {"atoms": "Ge2–O6", "group": "OH", "length_ang": 1.81, "bond_order": 0.74, "charge": -0.91, "hydrogen_bonds_accepted": 0}], "imaginary_modes_counted_as_real_per_cm": ["25i"]}], "barrier": {"at_25_C_kJ_per_mol": {"ωB97M-V": 63.0, "PBE0-D3(BJ)": 61.4, "r²SCAN-D4": 56.2, "LC-ωPBE-D3(BJ)": 71.6, "ωB97M-V in C-PCM": 48.6}, "range_over_the_methods_kJ_per_mol": 23.0, "that_range_as_percent_of_ωB97M-V's_barrier": 36, "by_ωB97M-V_it_runs": "from the separate reactants to saddle 3", "its_parts_by_ωB97M-V_kJ_per_mol": {"energy_in_a_vacuum": -118.1, "the_continuum": 124.5, "zero_point_energy": -1.9, "thermal_enthalpy": -1.6, "minus_T_times_entropy": 60.1}, "the_same_rise_by_the_structures'_B3LYP-D4_kJ_per_mol": 69.4}, "rates": [{"celsius": 25, "barrier_by_ωB97M-V_kJ_per_mol": 63.0, "log10_of_the_rate_per_second_with_1_mol_per_L_of_etchant_with_its_parts_together": {"ωB97M-V": 1.7, "PBE0-D3(BJ)": 2.0, "r²SCAN-D4": 2.9, "LC-ωPBE-D3(BJ)": 0.3, "ωB97M-V in C-PCM": 4.3}}, {"celsius": 80, "barrier_by_ωB97M-V_kJ_per_mol": 74.5, "log10_of_the_rate_per_second_with_1_mol_per_L_of_etchant_with_its_parts_together": {"ωB97M-V": 1.9, "PBE0-D3(BJ)": 2.2, "r²SCAN-D4": 3.6, "LC-ωPBE-D3(BJ)": 0.6, "ωB97M-V in C-PCM": 4.6}}], "net_reaction": {"about": "That bond's reaction with the neutral reagent, between separate molecules in the continuum with no explicit water, each at 1 mol/L but for water, which is pure. Against eight measured equilibria, ωB97M-V's net reactions are 28 kJ/mol (109%) too favourable for the four in which HF replaces a borate's OH, and 6 (47%) off on average for the rest.", "smiles": "O + [OH][Ge]([OH])([GeH3])[GeH3] >> [GeH4] + [OH][Ge]([OH])([OH])[GeH3]", "free_energy_at_25_C_kJ_per_mol": {"ωB97M-V": -26.6, "PBE0-D3(BJ)": -15.2, "r²SCAN-D4": -27.3, "LC-ωPBE-D3(BJ)": -22.6, "CCSD(T)": -22.3, "ωB97M-V in C-PCM": -28.3}, "energy_without_thermal_terms_by_ωB97M-V_kJ_per_mol": -6.7}, "starts_in_the_search": 8942, "series": ["Ge–GeH₃, with OH or GeH₃ on the centre, in which what changes is the number of GeH₃ groups on the centre", "Ge(GeH₃)–GeH₃, with H or OH on the centre, in which what changes is the number of OH groups on the centre", "Ge(GeH₃)–GeH₃, with OH or F on the centre, in which what changes is the number of F groups on the centre", "M(OH)₂ with two M′H₃ groups, one of which leaves, in which what changes is the elements M and M′", "Ge(GeH₃)(OH)₂–GeH₃ with each etchant"], "structures_ang": {"the separate cluster": ["O -1.349 -1.132 1.211", "Ge -0.415 0.057 0.174", "O -1.645 1.314 -0.341", "Ge 1.050 1.229 1.732", "Ge 0.430 -1.097 -1.813", "H -1.805 -1.797 0.670", "H -2.152 1.022 -1.116", "H 0.211 1.858 2.860", "H 2.054 0.228 2.332", "H 1.812 2.332 0.977", "H 1.154 -0.086 -2.721", "H 1.410 -2.206 -1.389", "H -0.755 -1.722 -2.577"], "the reactants' complex": ["O -0.184 -0.946 3.674", "Ge 0.170 0.020 2.119", "O -1.065 -0.439 0.947", "Ge 2.420 -0.788 1.580", "Ge -0.018 2.400 2.687", "O -3.234 -1.476 2.113", "C 1.296 1.270 -3.815", "N 0.667 0.743 -2.561", "C 0.765 1.777 -1.480", "C 1.381 -0.502 -2.128", "C -0.775 0.421 -2.819", "O -0.346 -3.593 2.739", "O -0.700 -2.856 0.033", "O -2.596 1.560 0.154", "H -1.050 -0.707 4.041", "H -2.414 -1.080 1.695", "H 3.228 -0.991 2.880", "H 3.165 0.242 0.708", "H 2.373 -2.128 0.819", "H 0.922 2.762 3.858", "H 0.363 3.276 1.476", "H -1.465 2.746 3.100", "H -2.917 -2.296 2.519", "H 1.219 0.502 -4.593", "H 2.348 1.499 -3.606", "H 0.760 2.177 -4.119", "H 0.289 1.380 -0.579", "H 1.824 1.988 -1.294", "H 0.245 2.682 -1.817", "H 1.304 -1.244 -2.930", "H 2.431 -0.252 -1.934", "H 0.903 -0.875 -1.216", "H -1.211 0.025 -1.896", "H -1.288 1.341 -3.121", "H -0.825 -0.327 -3.619", "H -0.473 -3.418 1.780", "H -0.297 -2.694 3.134", "H -1.563 -3.153 -0.290", "H -0.849 -1.900 0.339", "H -2.003 0.805 0.460", "H -2.802 2.049 0.963"], "saddle 1": ["O 1.670 -1.721 -2.252", "Ge 0.728 -0.631 -1.127", "O 1.483 0.995 -1.545", "Ge 1.282 -1.086 1.216", "Ge -1.590 -0.422 -1.877", "O -0.510 -3.426 -0.544", "C -1.472 4.201 2.108", "N -0.908 3.118 1.239", "C -1.166 3.445 -0.201", "C 0.569 3.008 1.468", "C -1.564 1.814 1.578", "O 3.355 -3.655 -1.147", "O 1.336 -5.044 0.200", "O 0.004 -3.754 -3.000", "H 1.092 -2.435 -2.628", "H 2.280 1.163 -1.019", "H -0.011 -1.171 2.048", "H 2.143 0.072 1.767", "H 2.069 -2.397 1.364", "H -2.544 -0.647 -0.690", "H -1.828 0.994 -2.441", "H -1.896 -1.453 -2.978", "H -1.401 -3.691 -0.277", "H -0.982 5.147 1.848", "H -1.275 3.944 3.156", "H -2.551 4.267 1.926", "H -2.250 3.516 -0.353", "H -0.683 4.402 -0.432", "H -0.746 2.645 -0.819", "H 1.031 3.972 1.223", "H 0.963 2.219 0.820", "H 0.740 2.759 2.522", "H -2.642 1.909 1.403", "H -1.142 1.036 0.935", "H -1.363 1.586 2.631", "H 2.829 -2.911 -1.519", "H 2.685 -4.178 -0.646", "H 1.465 -4.931 1.153", "H 0.560 -4.408 -0.045", "H -0.273 -3.680 -1.997", "H 0.517 -4.572 -3.066"], "intermediate 1": ["O -2.302 2.802 -0.829", "Ge -1.532 1.240 0.228", "O -3.158 1.129 1.135", "Ge -1.308 0.102 -1.929", "Ge 0.129 2.686 1.302", "O -4.743 2.170 -1.747", "C 2.539 0.101 -0.867", "N 2.925 -0.982 0.094", "C 2.820 -0.462 1.496", "C 2.002 -2.152 -0.075", "C 4.334 -1.413 -0.178", "O -4.478 -1.154 0.268", "O -0.984 -0.396 1.207", "O -2.099 -2.670 0.456", "H -2.393 3.594 -0.278", "H -3.711 1.875 0.856", "H -0.445 0.951 -2.889", "H -2.691 -0.075 -2.593", "H -0.652 -1.291 -1.827", "H 0.670 2.082 2.618", "H -0.494 4.064 1.633", "H 1.338 2.944 0.376", "H -3.830 2.410 -1.412", "H 1.519 0.425 -0.635", "H 3.236 0.938 -0.746", "H 2.592 -0.300 -1.886", "H 1.783 -0.160 1.677", "H 3.113 -1.262 2.186", "H 3.491 0.399 1.599", "H 0.979 -1.819 0.127", "H 2.089 -2.517 -1.105", "H 2.299 -2.933 0.635", "H 4.392 -1.783 -1.209", "H 4.995 -0.548 -0.044", "H 4.598 -2.208 0.529", "H -3.724 -1.785 0.271", "H -4.063 -0.317 0.584", "H -1.014 -0.260 2.166", "H -4.840 1.233 -1.521", "H -1.647 -1.822 0.754", "H -1.737 -2.837 -0.427"], "saddle 2": ["O 0.121 -3.362 1.381", "Ge 0.782 -2.469 -0.088", "O -0.870 -2.182 -0.785", "Ge 2.391 -3.915 -1.205", "Ge 1.563 -0.545 -2.695", "O 0.183 0.079 3.071", "C -0.597 3.267 -1.621", "N -0.513 2.665 -0.252", "C -1.202 3.559 0.734", "C -1.179 1.321 -0.255", "C 0.927 2.511 0.137", "O 1.389 -0.996 0.794", "O -1.561 -2.133 3.102", "O -3.063 -1.481 0.803", "H 0.804 -3.898 1.813", "H -0.766 -1.629 -1.578", "H 3.690 -3.116 -1.376", "H 1.796 -4.292 -2.569", "H 2.639 -5.179 -0.354", "H 2.278 -1.187 -3.968", "H 0.560 0.383 -3.520", "H 2.658 0.591 -2.455", "H -0.479 -0.622 3.243", "H -1.655 3.377 -1.888", "H -0.104 4.246 -1.603", "H -0.093 2.597 -2.328", "H -0.708 4.538 0.722", "H -2.253 3.658 0.438", "H -1.126 3.104 1.728", "H -1.112 0.897 0.752", "H -0.657 0.676 -0.970", "H -2.227 1.453 -0.548", "H 1.393 3.504 0.144", "H 1.418 1.863 -0.598", "H 0.971 2.059 1.134", "H 0.634 -0.241 2.259", "H 1.721 -0.349 0.150", "H -1.805 -2.724 3.829", "H -2.696 -1.679 1.690", "H -0.936 -2.650 2.527", "H -2.316 -1.700 0.203"], "intermediate 2": ["O -1.689 -0.730 -3.499", "Ge -1.494 -0.449 -1.707", "O -0.200 -1.630 -1.270", "Ge -3.559 -0.633 -0.431", "Ge -0.705 -3.000 1.746", "O -0.817 1.204 -1.680", "C 1.187 2.644 2.149", "N 0.824 1.190 2.160", "C -0.651 1.043 1.933", "C 1.188 0.591 3.484", "C 1.568 0.480 1.069", "O 0.283 0.171 -5.177", "O 1.589 1.265 -2.981", "O 2.414 -1.078 -1.755", "H -2.003 -1.626 -3.703", "H -0.353 -2.043 -0.366", "H -4.628 0.206 -1.149", "H -3.956 -2.116 -0.410", "H -3.313 -0.108 0.988", "H 0.457 -2.955 2.847", "H -1.095 -4.528 2.033", "H -1.821 -2.398 2.723", "H 0.069 1.261 -2.130", "H 2.267 2.735 2.318", "H 0.631 3.148 2.948", "H 0.917 3.062 1.173", "H -0.901 1.494 0.967", "H -0.896 -0.025 1.924", "H -1.181 1.552 2.747", "H 0.911 -0.470 3.473", "H 2.269 0.703 3.631", "H 0.638 1.122 4.270", "H 1.287 0.927 0.109", "H 2.643 0.595 1.248", "H 1.283 -0.578 1.090", "H -0.465 -0.162 -4.621", "H -0.119 0.810 -5.783", "H 1.993 0.461 -2.578", "H 1.217 0.944 -3.835", "H 1.475 -1.337 -1.569", "H 2.738 -1.740 -2.384"], "saddle 3": ["O 0.416 -2.196 -0.289", "Ge 1.570 -1.134 -1.180", "O 0.773 0.279 -1.864", "Ge 3.524 -0.721 0.215", "Ge 1.530 3.032 -0.651", "O 1.998 -2.238 -2.595", "C 0.215 0.469 2.277", "N -1.241 0.814 2.185", "C -1.698 0.671 0.764", "C -1.446 2.229 2.635", "C -2.030 -0.111 3.060", "O -1.775 0.172 -2.541", "O -1.856 -2.500 -1.845", "O -0.118 -3.495 -3.783", "H -0.429 -2.317 -0.791", "H 1.109 1.439 -1.337", "H 4.203 -2.065 0.535", "H 4.498 0.177 -0.567", "H 3.106 -0.024 1.518", "H 2.250 4.074 -1.584", "H 2.504 3.023 0.582", "H 0.357 3.913 -0.084", "H 2.561 -1.788 -3.245", "H 0.538 0.591 3.318", "H 0.775 1.143 1.621", "H 0.349 -0.568 1.952", "H -1.527 -0.363 0.447", "H -2.764 0.919 0.715", "H -1.113 1.357 0.143", "H -2.514 2.467 2.556", "H -1.110 2.316 3.675", "H -0.858 2.888 1.985", "H -1.870 -1.139 2.713", "H -1.681 0.002 4.093", "H -3.090 0.157 2.983", "H -1.819 0.296 -3.500", "H -0.797 0.234 -2.310", "H -1.341 -2.923 -2.571", "H -1.931 -1.556 -2.125", "H 0.683 -3.074 -3.379", "H 0.046 -4.448 -3.733"], "the products' complex": ["O 0.859 -2.879 -2.925", "Ge 0.999 -1.511 -1.700", "O 0.842 0.008 -2.536", "Ge 3.027 -1.793 -0.374", "Ge 0.204 -3.038 2.668", "O -0.436 -1.893 -0.664", "C 0.735 1.393 1.519", "N -0.723 1.690 1.335", "C -0.984 2.017 -0.104", "C -1.110 2.854 2.194", "C -1.527 0.487 1.729", "O -1.465 0.802 -3.354", "O -2.804 -0.808 -1.643", "O 2.382 1.966 -1.720", "H 1.519 -2.784 -3.629", "H 0.546 -3.561 4.077", "H 3.060 -3.192 0.269", "H 4.242 -1.647 -1.312", "H 3.117 -0.724 0.727", "H -1.302 -2.736 2.594", "H 0.567 -4.113 1.630", "H 1.005 -1.758 2.392", "H -1.277 -1.528 -1.030", "H 0.911 1.151 2.574", "H 1.310 2.279 1.226", "H 1.000 0.541 0.884", "H -0.670 1.166 -0.716", "H -2.056 2.206 -0.230", "H -0.403 2.907 -0.369", "H -2.177 3.058 2.044", "H -0.914 2.595 3.242", "H -0.510 3.722 1.897", "H -1.226 -0.352 1.093", "H -1.322 0.261 2.781", "H -2.589 0.718 1.585", "H -0.540 0.475 -3.060", "H -1.542 0.557 -4.287", "H -3.307 -1.466 -2.144", "H -2.399 -0.214 -2.331", "H 3.155 1.944 -2.301", "H 1.801 1.200 -2.033"]}, "run_times": ["search by a learned potential (OrbMol-v2) plus a model of solvation (41 atoms): 1,111 s on 32 vCPUs (AMD EPYC).", "convergence of saddles, with the descents to their ends, by B3LYP-D4 in C-PCM water, in PySCF, 3 runs (41 atoms): 2,099 to 2,475 s each on 16 vCPUs (AMD EPYC, Intel Xeon).", "relaxation of the lowest candidates by B3LYP-D4 in C-PCM water, in PySCF, 4 runs (41 atoms): 1,411 to 1,820 s each on 16 vCPUs (AMD EPYC, Intel Xeon).", "vibrations by B3LYP-D4 in C-PCM water, in PySCF, 14 runs (41 atoms): 1,176 to 1,585 s each on 32 vCPUs (AMD EPYC, Intel Xeon).", "search by a learned potential (OrbMol-v2) plus a model of solvation, 3 runs (11 to 28 atoms): 85 to 2,044 s each on 16 vCPUs (AMD EPYC, Intel Xeon).", "relaxation of the lowest candidates by B3LYP-D4 in C-PCM water, in PySCF, 4 runs (3 to 13 atoms): 17 to 264 s each on 4 vCPUs (AMD EPYC).", "vibrations by B3LYP-D4 in C-PCM water, in PySCF, 2 runs (13 to 28 atoms): 180 to 659 s each on 16 vCPUs (AMD EPYC, Intel Xeon).", "relaxation of the lowest candidates by B3LYP-D4 in C-PCM water, in PySCF (28 atoms): 419 s on 8 vCPUs (AMD EPYC).", "search by a learned potential (OrbMol-v2) plus a model of solvation, 2 runs (3 to 5 atoms): 10 to 15 s each on 4 vCPUs (AMD EPYC).", "vibrations by B3LYP-D4 in C-PCM water, in PySCF, 3 runs (3 to 11 atoms): 7 to 210 s each on 4 vCPUs (AMD EPYC).", "def2-TZVPD single points in PySCF, in four functionals in SMD water, and in ωB97M-V also in C-PCM and a vacuum, 7 runs (41 atoms): 903 to 1,236 s each on 16 vCPUs (AMD EPYC, Intel Xeon).", "def2-TZVPD single points in PySCF, in four functionals in SMD water, and in ωB97M-V also in C-PCM and a vacuum, 5 runs (3 to 28 atoms): 18 to 758 s each on 4 vCPUs (AMD EPYC)."]}